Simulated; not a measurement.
{"formula": "Ni2PtS6", "space_group": "C2/m", "property": "dielectric response", "method": {"name": "r²SCAN perturbation theory for the field, and r²SCAN+rVV10 finite displacements for the vibrations, at 0 K", "program": "dft", "known_error": "In our tests against measurements, in r²SCAN, electronic permittivities over 5, in transition metals' compounds, were typically 16% too high (12 crystals), and static ones under 20 in those compounds were 13% off (10, mostly measured at room temperature)."}, "notes": ["The indices and the reflectance, at normal incidence, hold well below the gap and above the vibrations, and the polarisability is by Clausius and Mossotti's relation. A single permittivity is a mean over directions, and the single index and the reflectance follow from the mean electronic permittivity. The principal indices are listed lowest first, and the birefringence is their spread.", "Tensors have x along a and y in the plane of a and b, and a Born tensor is that of the atom at its site's listed position, with a row for each direction of the field. An element's sites are numbered in the structure's order.", "The listed frequencies are harmonic, at Γ and transverse, with each degenerate set given once. Stability away from Γ wasn't calculated.", "The values leave out spin–orbit coupling."], "caution": "Some of these results are doubtful; see the notes after them.", "structure": {"cell": {"a": 11.087, "b": 3.383, "c": 9.53, "beta": 114.74}, "sites": [["Ni", "4i", 0.3306, 0, 0.662], ["Pt", "2a", 0, 0, 0], ["S", "4i", 0.019, 0, 0.2577], ["S", "4i", 0.3168, 0, 0.421], ["S", "4i", 0.3366, 0, 0.903]], "relaxed_in": "r²SCAN+rVV10", "starting_structure": "a calculated one from the Alexandria database"}, "values": {"static_permittivity": 19.1, "electronic_permittivity": 18.0, "ionic_permittivity": 1.08, "refractive_index": 4.25, "principal_refractive_indices": [3.165, 4.658, 4.732], "birefringence": 1.568, "reflectance_below_the_gap": 0.383, "electronic_polarisability_Å3_per_formula_unit": 33.0, "static_permittivity_tensor": [[10.5, 0, 2.5], [0, 24.0, 0], [2.5, 0, 22.8]], "electronic_permittivity_tensor": [[10.4, 0, 2.2], [0, 22.4, 0], [2.2, 0, 21.3]], "born_charges_e": [{"site": "Ni", "mean": 1.5, "tensor": [[-0.24, 0, 0.34], [0, 2.65, 0], [0.38, 0, 2.1]]}, {"site": "Pt", "mean": 1.94, "tensor": [[0.21, 0, 0.81], [0, 2.34, 0], [0.94, 0, 3.27]]}, {"site": "S1", "mean": -0.97, "tensor": [[0.22, 0, -0.14], [0, -1.71, 0], [0, 0, -1.43]]}, {"site": "S2", "mean": -0.55, "tensor": [[0.08, 0, -0.07], [0, -1.07, 0], [-0.25, 0, -0.68]]}, {"site": "S3", "mean": -0.95, "tensor": [[-0.17, 0, -0.54], [0, -1.05, 0], [-0.61, 0, -1.63]]}], "infrared_active_frequencies_cm-1": [91, 118, 185, 266, 286, 316, 323, 323, 327, 345, 358, 378], "permittivity_that_each_adds": [0.0, 0.0, 0.0, 0.06, 0.05, 0.03, 0.0, 0.22, 0.05, 0.46, 0.19, 0.01], "other_optical_frequencies_cm-1": [113, 126, 207, 265, 278, 309, 321, 328, 328, 337, 359, 368], "highest_polar_longitudinal_frequency_cm-1": 379}, "ground_state": {"method": "r²SCAN+rVV10", "program": "dft", "energy_above_hull_meV_per_atom": 97, "magnetic_order": "none"}, "notes_on_the_results": {"notes": ["Light that passes straight through the layers has indices of 4.658 and 4.732, which differ by 0.075. The least direct gap is only 0.40 eV in r²SCAN+rVV10, whose gaps are usually too narrow, so the electronic permittivity and the figures that grow with it may be too large. In our tests r²SCAN's ε∞ was 7% above measurement in GaAs, but 29% in Cu₂O, whose band edge has d states.", "For a field straight across the layers the static permittivity is 10.1. Of the 1.08 that the ions add to the mean permittivity, 0.46 comes from the vibration at 345 cm⁻¹ (kinetic energy 52% S and 45% Ni), 0.22 from that at 323 cm⁻¹ (81% S and 18% Pt) and 0.19 from that at 358 cm⁻¹ (52% S and 48% Ni). The polar vibrations' mean frequency, weighted by what each adds and taken over inverse squares, is 331 cm⁻¹. That leaves out those under 266 cm⁻¹, which together add only 0.01.", "The lowest optical vibration's kinetic energy is 38% S, 38% Pt and 23% Ni, and the highest one's 51% Ni and 48% S.", "With so narrow a gap the electronic permittivity can be far off.", "The structure's symmetry forbids piezoelectricity.", "The remaining notes are on the crystal's structure and ground state.", "In r²SCAN+rVV10, a gap as narrow as this crystal's is often half the real one, or less."]}, "run_times": {"this_property": ["r²SCAN+rVV10 finite-difference Γ-point phonons with their ground state (9 atoms, 288 k-points): 2.1 min on 16 vCPUs (Intel Xeon).", "r²SCAN DFPT permittivity and Born charges with their ground state (9 atoms, 288 k-points, further k-points of its own for the field's response): 87 s on 16 vCPUs (Intel Xeon).", "Together these used 58 vCPU-minutes."]}}